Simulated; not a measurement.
{"formula": "La4RhZn3", "space_group": "P4/mmm", "property": "optical response and colour of a metal", "method": {"name": "r²SCAN", "program": "dft", "known_error": "In our tests on 21 metals, its reflectance near 633 nm missed the measured one by 4 percentage points in the median, but by 19 to 28 in copper, TiN and AuAl₂, and in an earlier test by 38 in VN."}, "notes": ["The spectrum is that of independent particles, without local fields or spin–orbit coupling. The free electrons' damping isn't calculated, but taken as 0.1 eV. The transitions between bands are smeared by 0.1 eV, and their lifetimes, which would smooth peaks and dips, are left out.", "A reflectance is a flat surface's at normal incidence, and the colour is that of its mirror reflection in daylight. They and ε are means over polarisations. The film is free-standing and has that mean ε, and the sunlight is AM1.5G. The sphere is far smaller than the wavelength, and a value for a range is a mean over photon energy. The dip is the lowest clear local minimum from 390 to 750 nm, and its place is only rough.", "r²SCAN misplaces the f levels of La, so the transitions from or to them are unreliable.", "The lowest plasmon is taken as the first energy at which ε₁ rises through zero with an ε₂ under 2, or under 5 if that zero is sharp. The strongest peak of energy loss can lie far higher. Over 8 eV ε₁ often grazes zero, so the plasmon can be many eV wide, and another zero could have counted. Its energy hasn't been tested against measurement."], "structure": {"cell": {"a": 3.721, "c": 14.784}, "sites": [["La", "2g", 0, 0, 0.1121], ["La", "2g", 0, 0, 0.3729], ["Rh", "1c", 0.5, 0.5, 0], ["Zn", "1d", 0.5, 0.5, 0.5], ["Zn", "2h", 0.5, 0.5, 0.2467]], "relaxed_in": "r²SCAN", "starting_structure": "a calculated one from the Alexandria database"}, "values": {"unscreened_plasma_energy_of_free_electrons_eV": 3.55, "least_unscreened_plasma_energy_over_polarisations_eV": 2.83, "polarisation_of_plasmon_and_onset": "across c", "lowest_plasmon_eV": 11.58, "interband_onset_eV": null, "reflectance_percent": {"450 nm": 57, "550 nm": 57, "633 nm": 55, "650 nm": 56}, "permittivity_at_633_nm": {"ε1": -2.3, "ε2": 19}, "dip_in_reflectance": {"wavelength_nm": 610, "reflectance_percent": 54}, "interband_ε2": {"0.5 eV": 60, "0.75 eV": 50, "1 eV": 47, "1.25 eV": 30, "1.5 eV": 21, "2 eV": 18, "3 eV": 9.3, "5 eV": 7.0}, "plasmonic_quality_−ε1/ε2_at_633_nm": 0.12, "colour_CIELAB": {"L*": 80, "a*": -4, "b*": -1, "C*": 4}, "sunlight_absorbed_by_an_opaque_piece_percent": 39, "daylight_through_a_10_nm_film_percent": 22, "width_of_hyperbolic_range_eV": 0.0, "absorption_of_a_small_sphere_in_water_um2_per_um3": {"400 to 700 nm": 19, "700 to 1350 nm": 5.4}, "mean_interband_ε2_from_800_to_2500_nm": 41}, "ground_state": {"method": "r²SCAN", "program": "dft", "energy_above_hull_meV_per_atom": 51, "magnetic_order": "none"}, "notes_on_the_results": {"notes": ["The free electrons' plasma energy is 3.55 eV (3.9 across c and 2.8 along c). The plasmon is given for light polarised across c, where the crystal conducts best. With the transitions between bands, the lowest plasmon lies at 11.58 eV, where that polarisation's ε₁ rises through zero and ε₂, with the free electrons' part, is 0.54.", "For light polarised across c, the ε₂ of the transitions between bands is already over 1 at 0.3 eV, the lowest energy that is looked at, so no onset is given. A clear window, in which it stays under 1 just above the plasmon, is looked for only where the plasmon lies under 5 eV.", "The absorption of a small sphere of it in water has no strong, clear peak between 0.5 and 5 eV, but rises to 74 μm² per μm³ by 5 eV. The sphere's plasmon needs ε₁ near −3.5 and a small ε₂.", "From 0.58 eV to 0.85 eV, ε₁ is negative for one polarisation and positive for another. But to count as hyperbolic it has to be larger in size than ε₂ in both, and no such range is 0.05 eV wide. Within that stretch it comes nearest at 0.72 eV, where ε is −14 + 51i across c and 8.7 + 60i along c."]}, "run_times": {"this_property": ["r²SCAN single point with independent-particle optics (8 atoms, 288 k-points, 161 bands, k·p interpolation between the k-points): 1.7 min on 4 vCPUs (AMD EPYC)."]}}